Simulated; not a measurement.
{"formula": "KTaO3", "space_group": "Pm-3m", "property": "an insulator's optical gap, which is its quasiparticle gap less the exciton's binding", "method": {"name": "G₀W₀ with the Bethe–Salpeter equation, starting from the crystal as relaxed in r²SCAN", "program": "dft", "as_run": ["Optical gap by G₀W₀ and the Bethe–Salpeter equation, in the DFT code, from r²SCAN's states on its structure from r²SCAN. Spin–orbit coupling, phonons and the ions' screening are left out."], "by_quantity": ["optical gap: G₀W₀ and the Bethe–Salpeter equation, for the lowest exciton, which may be dark or indirect; estimated for the indirect exciton, with the direct one at 4.36 eV"], "in_general": "The lowest singlet exciton's binding energy is taken off G₀W₀'s gap from r²SCAN, which copper can make 1 eV too low. Spin–orbit coupling, phonons and the ions' screening are left out. The result missed 45 measured optical gaps above 3 eV by 0.4 eV on average, against HSE06's 0.8. It was 0.3 eV too high in d⁰ and f⁰ oxides under 5 eV, probably partly because our basis is incomplete, and averaged 0.3 too low above 5 eV. The DFT code calculates the quasiparticle levels and solves the equation. Our own scripts extrapolate both in k-points and basis, subtract the binding from the gap, and use the Wannier–Mott formula for an exciton that is too wide.", "caveats": ["No parameter was fitted to measurement, but r²SCAN is G₀W₀'s usual start here because it came nearest to measured gaps in tests, which may have included this crystal."]}, "notes": ["Optical gap by G₀W₀ and the Bethe–Salpeter equation, in the DFT code, from r²SCAN's states on its structure from r²SCAN. Spin–orbit coupling, phonons and the ions' screening are left out."], "values": {"optical_gap_by_G₀W₀_and_the_Bethe–Salpeter_equation_in_eV": "3.65 (estimated for the indirect exciton, with the direct one at 4.36 eV)", "energy_of_the_lowest_direct_exciton_by_G₀W₀_and_the_Bethe–Salpeter_equation_in_eV": 4.36, "excess_of_the_least_direct_gap_over_the_band_gap_by_G₀W₀_before_the_exciton_in_eV": 0.71, "binding_energy_of_the_exciton_that_the_optical_gap_counts_in_eV": 0.24, "band_gap_by_G₀W₀_before_the_exciton_in_eV": 3.89, "is_found_to_have_a_dark_or_weak_lowest_exciton_with_no_bright_line_within_0.4_eV_(counted_as_no_if_its_brightness_isn't_calculated)": false}, "structure": {"cell": {"a": 3.99}, "sites": [["K", "1a", 0, 0, 0], ["Ta", "1b", 0.5, 0.5, 0.5], ["O", "3c", 0, 0.5, 0.5]], "relaxed_in": "r²SCAN", "starting_structure": "a measured one from the Crystallography Open Database"}, "notes_on_the_results": {"notes": ["Band gap by G₀W₀: 3.89 eV, indirect, from R to Γ. The least direct gap is 4.60 eV, at Γ.", "On r²SCAN's bands, all moved by one shift, the equation binds the lowest singlet exciton by 0.25 eV below the least direct gap, with an electronic permittivity of 4.59 in the random-phase approximation, after numerical corrections to the 0.28 and 0.25 eV that meshes of 864 and 2048 k-points give. On G₀W₀'s own levels, by a run on a coarse mesh, that becomes 0.24 eV.", "The lowest singlet (3 states alike) is dark, with an oscillator strength under 0.0001 per nm³. It sets the optical gap all the same, since it can still absorb a little, by itself or with a phonon. The first bright line lies about 16 meV above it.", "Optical gap: 3.65 eV, with a numerical error of about 0.07 eV. That is an estimate of the indirect exciton's energy. Only the direct exciton is calculated, which lies at 4.36 eV, and the indirect one is taken to be bound as strongly. Light makes an indirect exciton only with a phonon, so absorption begins weakly.", "Spin–orbit coupling narrows r²SCAN's gap by 0.15 eV, which isn't included."], "on_the_method": {"caveats": ["Optical gap: 3.65 eV, with a numerical error of about 0.07 eV. That is an estimate of the indirect exciton's energy."], "uncertainty_of_the_calculation": {"optical gap": "0.07 eV"}}}, "run_times": {"this_calculation": ["G₀W₀@r²SCAN quasiparticle energies with their ground state, 6 runs (5 atoms): from 3 s (2×2×2 k-mesh, 164 bands, 100 eV screening cutoff) to 3.4 min (2×2×2 k-mesh, 1,181 bands, 400 eV screening cutoff) on 4 vCPUs (AMD EPYC), summing to 5.3 min.", "r²SCAN single point with band energies, 3 runs (5 atoms): from 1 s (128 k-points, bands at 8 k-points) to 2 s (686 k-points, bands at 19 k-points) on 4 vCPUs, summing to 5 s.", "r²SCAN DFPT permittivity and Born charges with their ground state (5 atoms, 256 k-points, 256-point k-mesh for the field's response in a reduced basis, 1,152-point k-mesh for the sum of the electric susceptibility): 31 s on 4 vCPUs (AMD EPYC).", "BSE@r²SCAN singlet and triplet excitons with their ground state and RPA screening, 5 runs (5 atoms): from 3 s (5×5×5 k-mesh, 6 valence and 3 conduction bands, 51 empty bands in the screening, 50 eV screening cutoff) to 4.3 min (2,048 k-points, 6 valence and 3 conduction bands, 51 empty bands in the screening, 50 eV screening cutoff) on 16 vCPUs, summing to 6.6 min.", "BSE@G₀W₀@r²SCAN singlet exciton with its quasiparticle energies and ground state (5 atoms, 5×5×5 k-mesh, 6 valence and 3 conduction bands, 144 empty bands in the screening, 100 eV screening cutoff): 20 s on 16 vCPUs (Intel Xeon).", "r²SCAN+SOC single point with band energies (5 atoms, 128 k-points, with a search for the band edges over many further k-points): 38 s on 4 vCPUs (Intel Xeon).", "Together these used 2.3 vCPU-hours."]}}